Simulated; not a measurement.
{"subject": "A step of wet etching: the Si–Ge bond of Si(GeH₃)(OH)₂–GeH₃, attacked in water by peracetic acid with HF, as an oxidant, with 3 further water molecules", "context": "The cluster is a free molecule that stands for one site of SiGe, with no lattice to hold it. The etchant is met in mixtures of HF, H₂O₂ and acetic acid. Clusters and etchants are crossed systematically, so this needn't be a workable etch, and one step's rate isn't a film's etch rate.", "cluster_smiles": "O[Si:1](O)([GeH3])[GeH3:2]", "etchant_smiles": "[OH:3][O:4]C(C)=O.F", "numbered_atoms": "1 is the centre, 2 leaves it, and 3 or an atom like it attacks, and parts from 4. Protons on N, O, S and halogens are free to move, so the names are of the starting forms.", "total_charge": 0, "method": {"search": "A learned potential (OrbMol-v2), with a correction for the solvent that we fitted to DFT, searched at random for the complexes, intermediates and saddles, with protons passing directly or by way of the other molecules. It kept only paths on which the named etchant breaks the named bond, though a water may bind the centre too, and which leave the cluster's other bonds whole. So an attack by another of the molecules, on another bond or on a capping group may be faster. Most of that search ran on a quicker network that we taught to copy the potential, which then refined the lowest. All structures are closed shells, so no path by way of radicals, or of the solid's own electrons and holes, was searched.", "structures_and_vibrations": "B3LYP-D4 in PySCF, in a C-PCM continuum of water with SMD's radii (but at least 2 Å for metals), then converged the lowest candidates, followed each saddle downhill to both its ends by relaxations in short steps, and gave the vibrations, by differences of its forces. Its basis is def2-SVP on H to F, and def2-TZVP on heavier atoms without the main groups' f functions, with diffuse functions on N, chalcogens and halogens. Every structure, vibration and energy here is from DFT or beyond. ", "energies": "Final energies are single points by PySCF, in the def2-TZVPD basis with density fitting, in SMD's continuum of water at 25 °C, with SMD18's radii for Br and I and at least 2 Å for each metal. Elements past Kr have def2's scalar-relativistic core potentials, and there is no other relativity, no spin–orbit coupling and no counterpoise correction. The second continuum is C-PCM, with 1.2 times the van der Waals radii (1.32 Å for H, and at least 2.4 Å for metals) and no surface tensions. The values in a vacuum are on the same structures. There most ions with two or more negative charges don't bind their last electrons, which only the basis holds in. CCSD(T) is a composite estimate of its basis limit in a vacuum, with ωB97M-V's solvation energy added: Hartree–Fock in quadruple zeta, MP2's correlation extrapolated from triple and quadruple zeta (both by PySCF), and Psi4's DLPNO-CCSD(T) less its local MP2 in triple zeta, with its normal cut-offs, but for a tight one on pairs and looser ones on triples. The bases are jun-cc-pV(n+d)Z for H, B to F and Al to Cl, cc-pwCVnZ for the d block, and aug-cc-pwCVnZ less its highest diffuse shell for the heavier p block, with core potentials from Cu on. The d block's outer cores and the heavier p block's d shells are correlated, and other cores are frozen. On 14 small reactions of ours, the local approximation was 0.014 eV (0.6% of their mean size) from canonical CCSD(T) on average, and at most 0.04 eV (3%), and bound every complex a little too weakly.", "charges_and_bond_orders": "Charges, Wiberg's bond orders (both in intrinsic atomic orbitals) and frontier levels are ωB97M-V's in SMD. Atoms are numbered by their lines in that point's own structure, and angles are in degrees.", "free_energies": "A free energy adds to each method's energy the zero-point and thermal terms of a rigid rotor and harmonic oscillator, with Grimme's free-rotor entropy for soft modes, at 1 mol/L. Each state is the lowest arrangement that was found for it, with no symmetry number or entropy of conformers, so values are for one bond. Changes of conformer and of hydrogen bonds, the moves of protons away from an intermediate's centre or within the reactants' and products' complexes, and a metal's uptake of water are all taken to be fast.", "barriers_and_rates": "The barrier is the largest rise in free energy along the path, from the separate reactants, their complex, or any intermediate that is reached before that rise's top. B3LYP-D4, with estimated thermal terms, judges which minima off the path are so reached. But where such a minimum seemed deep enough to raise the barrier, and its way in lay within about 30 kJ/mol of that top, ωB97M-V at 25 °C settles it for all methods. Every method's barrier is along the path that is lowest by ωB97M-V, which needn't be its own lowest. Rates are Eyring's, with no tunnelling or recrossing. The continuum is that of pure water at 25 °C at every temperature, which is a rough stand-in for a hot or concentrated bath, and its own entropy is counted in the energy. Bringing molecules together costs a gas's entropy here, so a barrier from the separate reactants probably grows too fast with temperature, by roughly 15 kJ/mol in 100 K, and these rates give no reliable activation energy."}, "known_errors": "These calculations missed their check against measurements, in every method. On 31 measured rates of molecules in water, ωB97M-V's barriers are 13 kJ/mol (17%) off on average, which is over a hundredfold in rate. It orders 49 of 53 clearly different pairs of molecules' rates rightly, but its differences are about as far off as the measured ones are large. Against 19 etch rates of Si, Ge and their compounds, each taken as one site's barrier, it's 27 kJ/mol (30%) off, and orders only 16 of 21 clear pairs rightly, so it doesn't predict selectivities. Its 22 activation energies are 30 kJ/mol (51%) too low on average. No molecule tested an oxidation, fluoride's attack on Si, or any bond of Si or Ge but Si–O, and nothing tested HfO₂, ZrO₂, a low-k film or any III–V compound but AlN. For bonds of Ge, ωB97M-V rightly makes SiGe slower than Si in TMAH, but with a barrier 40 kJ/mol (46%) too high. That of Ge in H₂O₂ is 57 (83%) too high, which wrongly makes it slower than Si there, though it really etches far faster. In our oxidations by peroxides, ωB97M-V is on average 14 kJ/mol (about 12% of the barrier) above CCSD(T) at 100 highest saddles whose O–O is over 1.7 Å, by up to 49, but on average level with it at 292 shorter ones. So a barrier with a long O–O is probably too high, and its choice between two mechanisms with unlike O–O lengths is unreliable. The products' complex is the lowest oxidised form that was found, which may lie further steps beyond the last saddle. In our own tests, three new searches in place of the one, with an earlier and less thorough way of following them up, moved 102 barriers by 4 kJ/mol (6%) on average, 13 of them by over 10, and by at most 26. Converging and vibrating the structures again in a triple-zeta basis on every atom moved 21 smaller cases' barriers by 1.2 kJ/mol (1.4%) on average, and by at most 4. The forces leave out the grid's response. Adding it, on a finer grid, moved 34 structures' free energies by 0.3 kJ/mol on average (0.4% of a typical barrier), and by at most 3.", "separate_reactants": {"about": "The zero of every level is the cluster alone at 1 mol/L, and the etchant together with its waters at 1 mol/L, each in the continuum. That leaves out the coming together of C₂H₄O₃ and HF from a dilute bath, whose free energy is +7 kJ/mol by ωB97M-V at 1 mol/L, from three waters round each.", "cluster": {"centre": "Si2", "centre's_charge": 1.14, "centre's_neighbours": [{"atoms": "Si2–Ge5", "group": "GeH₃, which leaves", "length_ang": 2.399, "bond_order": 0.91, "charge": 0.15}, {"atoms": "Si2–O1", "group": "OH", "length_ang": 1.664, "bond_order": 0.75, "charge": -0.91, "hydrogen_bonds_accepted": 0, "angle_from_the_leaving_atom": 110}, {"atoms": "Si2–O3", "group": "OH", "length_ang": 1.664, "bond_order": 0.75, "charge": -0.91, "hydrogen_bonds_accepted": 0, "angle_from_the_leaving_atom": 110}, {"atoms": "Si2–Ge4", "group": "GeH₃", "length_ang": 2.386, "bond_order": 0.94, "charge": 0.19, "angle_from_the_leaving_atom": 115}], "highest_filled_eV": -9.09, "lowest_empty_eV": 0.843}, "etchant_with_its_waters": {"molecules": "C₂H₄O₃ + HF + 3 H₂O", "highest_filled_eV": -11.069}}, "mechanism": "oxidation in several steps", "lowest_path_found": [{"point": "the reactants' complex", "molecules": "Ge₂SiH₈O₂ + C₂H₄O₃ + HF + 3 H₂O", "free_energy_at_25_C_kJ_per_mol": {"ωB97M-V": 12.1, "PBE0-D3(BJ)": 5.7, "r²SCAN-D4": 5.9, "LC-ωPBE-D3(BJ)": 10.8, "ωB97M-V in C-PCM": 13.7}, "energy_without_thermal_terms_by_ωB97M-V_kJ_per_mol": -51.2, "centre": "Si2", "centre's_charge": 1.1, "centre's_neighbours": [{"atoms": "Si2–Ge5", "group": "GeH₃, which leaves", "length_ang": 2.392, "bond_order": 0.93, "charge": 0.18}, {"atoms": "Si2–O1", "group": "OH", "length_ang": 1.665, "bond_order": 0.74, "charge": -0.88, "hydrogen_bonds_accepted": 1, "angle_from_the_leaving_atom": 105}, {"atoms": "Si2–O3", "group": "OH", "length_ang": 1.665, "bond_order": 0.75, "charge": -0.89, "hydrogen_bonds_accepted": 1, "angle_from_the_leaving_atom": 109}, {"atoms": "Si2–Ge4", "group": "GeH₃", "length_ang": 2.392, "bond_order": 0.94, "charge": 0.18, "angle_from_the_leaving_atom": 116}]}, {"point": "saddle 1", "what": "Between the two ends of its descents, Si2–O6 forms and H27 moves from O6 to F11.", "unstable_mode_per_cm": "140i", "that_mode_mostly_changes": ["Si2–O6", "O6–H27", "F11–H27"], "free_energy_at_25_C_kJ_per_mol": {"ωB97M-V": 67.2, "PBE0-D3(BJ)": 67.6, "r²SCAN-D4": 58.3, "LC-ωPBE-D3(BJ)": 69.7, "ωB97M-V in C-PCM": 71.6}, "energy_without_thermal_terms_by_ωB97M-V_kJ_per_mol": 2.0, "centre": "Si2", "centre's_charge": 1.13, "centre's_neighbours": [{"atoms": "Si2–Ge5", "group": "GeH₃, which leaves", "length_ang": 2.397, "bond_order": 0.92, "charge": 0.18}, {"atoms": "Si2–O1", "group": "OH", "length_ang": 1.706, "bond_order": 0.66, "charge": -0.85, "hydrogen_bonds_accepted": 1, "angle_from_the_leaving_atom": 115}, {"atoms": "Si2–O3", "group": "OH", "length_ang": 1.713, "bond_order": 0.66, "charge": -0.93, "hydrogen_bonds_accepted": 0, "angle_from_the_leaving_atom": 96}, {"atoms": "Si2–Ge4", "group": "GeH₃", "length_ang": 2.402, "bond_order": 0.9, "charge": 0.16, "angle_from_the_leaving_atom": 122}, {"atoms": "Si2–O6", "group": "O(O)", "length_ang": 2.224, "bond_order": 0.23, "charge": -0.44, "hydrogen_bonds_accepted": 1, "angle_from_the_leaving_atom": 85}], "other_changing_bonds": [{"atoms": "O6–H27", "length_ang": 1.251, "bond_order": 0.38}, {"atoms": "F11–H27", "length_ang": 1.108, "bond_order": 0.44}]}, {"point": "intermediate 1", "what": "an adduct", "molecules": "Ge₂SiC₂H₁₁O₅⁻ + HF + H₃O⁺ + 2 H₂O", "free_energy_at_25_C_kJ_per_mol": {"ωB97M-V": 55.6, "PBE0-D3(BJ)": 49.8, "r²SCAN-D4": 41.2, "LC-ωPBE-D3(BJ)": 56.4, "ωB97M-V in C-PCM": 58.4}, "energy_without_thermal_terms_by_ωB97M-V_kJ_per_mol": -5.5, "centre": "Si2", "centre's_charge": 1.15, "centre's_neighbours": [{"atoms": "Si2–Ge5", "group": "GeH₃, which leaves", "length_ang": 2.407, "bond_order": 0.89, "charge": 0.14}, {"atoms": "Si2–O1", "group": "OH", "length_ang": 1.837, "bond_order": 0.46, "charge": -0.81, "hydrogen_bonds_accepted": 1, "angle_from_the_leaving_atom": 92}, {"atoms": "Si2–O3", "group": "OH", "length_ang": 1.701, "bond_order": 0.67, "charge": -0.84, "hydrogen_bonds_accepted": 1, "angle_from_the_leaving_atom": 118}, {"atoms": "Si2–Ge4", "group": "GeH₃", "length_ang": 2.413, "bond_order": 0.87, "charge": 0.16, "angle_from_the_leaving_atom": 123}, {"atoms": "Si2–O6", "group": "O(O)", "length_ang": 1.847, "bond_order": 0.5, "charge": -0.54, "hydrogen_bonds_accepted": 0, "angle_from_the_leaving_atom": 94}], "imaginary_modes_counted_as_real_per_cm": ["70i"]}, {"point": "saddle 2", "what": "Between the two ends of its descents, Ge5–O6 forms, Si2–Ge5 breaks and O6–O7 breaks.", "unstable_mode_per_cm": "372i", "that_mode_mostly_changes": ["O6–O7", "Ge5–O6", "Si2–O6"], "free_energy_at_25_C_kJ_per_mol": {"ωB97M-V": 81.5, "PBE0-D3(BJ)": 69.9, "r²SCAN-D4": 46.3, "LC-ωPBE-D3(BJ)": 97.2, "ωB97M-V in C-PCM": 83.4}, "energy_without_thermal_terms_by_ωB97M-V_kJ_per_mol": 15.0, "centre": "Si2", "centre's_charge": 1.24, "centre's_neighbours": [{"atoms": "Si2–Ge5", "group": "GeH₃, which leaves", "length_ang": 2.461, "bond_order": 0.77, "charge": 0.16}, {"atoms": "Si2–O1", "group": "OH", "length_ang": 1.696, "bond_order": 0.67, "charge": -0.86, "hydrogen_bonds_accepted": 1, "angle_from_the_leaving_atom": 119}, {"atoms": "Si2–O3", "group": "OH", "length_ang": 1.691, "bond_order": 0.69, "charge": -0.87, "hydrogen_bonds_accepted": 1, "angle_from_the_leaving_atom": 127}, {"atoms": "Si2–Ge4", "group": "GeH₃", "length_ang": 2.465, "bond_order": 0.79, "charge": 0.07, "angle_from_the_leaving_atom": 93}, {"atoms": "Si2–O6", "group": "O(O)", "length_ang": 1.852, "bond_order": 0.46, "charge": -0.5, "hydrogen_bonds_accepted": 1, "angle_from_the_leaving_atom": 78}], "other_changing_bonds": [{"atoms": "Ge5–O6", "length_ang": 2.752, "bond_order": 0.1}, {"atoms": "O6–O7", "length_ang": 1.571, "bond_order": 0.82}]}, {"point": "the products' complex", "molecules": "Ge₂SiH₇O₂F + C₂H₄O₂ + 4 H₂O", "free_energy_at_25_C_kJ_per_mol": {"ωB97M-V": -476.1, "PBE0-D3(BJ)": -457.0, "r²SCAN-D4": -461.7, "LC-ωPBE-D3(BJ)": -468.9, "ωB97M-V in C-PCM": -471.5}, "energy_without_thermal_terms_by_ωB97M-V_kJ_per_mol": -547.4, "centre": "Si2", "centre's_charge": 1.59, "centre's_neighbours": [{"atoms": "Si2–Ge5", "group": "GeH₃(O), which leaves", "length_ang": 3.215, "bond_order": 0, "charge": 0.82}, {"atoms": "Si2–O1", "group": "OH", "length_ang": 1.627, "bond_order": 0.81, "charge": -0.91, "hydrogen_bonds_accepted": 1}, {"atoms": "Si2–O3", "group": "O(Ge)", "length_ang": 1.628, "bond_order": 0.77, "charge": -0.97, "hydrogen_bonds_accepted": 1}, {"atoms": "Si2–Ge4", "group": "GeH₃", "length_ang": 2.377, "bond_order": 0.91, "charge": 0.15}, {"atoms": "Si2–F11", "group": "F", "length_ang": 1.631, "bond_order": 0.6, "charge": -0.59, "hydrogen_bonds_accepted": 0}], "imaginary_modes_counted_as_real_per_cm": ["11i"]}], "barrier": {"at_25_C_kJ_per_mol": {"ωB97M-V": 81.5, "PBE0-D3(BJ)": 69.9, "r²SCAN-D4": 58.3, "LC-ωPBE-D3(BJ)": 97.2, "ωB97M-V in C-PCM": 83.4}, "range_over_the_methods_kJ_per_mol": 38.9, "that_range_as_percent_of_ωB97M-V's_barrier": 48, "by_ωB97M-V_it_runs": "from the separate reactants to saddle 2", "its_parts_by_ωB97M-V_kJ_per_mol": {"energy_in_a_vacuum": 17.2, "the_continuum": -2.2, "zero_point_energy": 7.4, "thermal_enthalpy": -2.2, "minus_T_times_entropy": 61.3}, "the_same_rise_by_the_structures'_B3LYP-D4_kJ_per_mol": 67.8}, "rates": [{"celsius": 25, "barrier_by_ωB97M-V_kJ_per_mol": 81.5, "log10_of_the_rate_per_second_with_1_mol_per_L_of_etchant_with_its_parts_together": {"ωB97M-V": -1.5, "PBE0-D3(BJ)": 0.5, "r²SCAN-D4": 2.6, "LC-ωPBE-D3(BJ)": -4.2, "ωB97M-V in C-PCM": -1.8}}, {"celsius": 80, "barrier_by_ωB97M-V_kJ_per_mol": 93.1, "log10_of_the_rate_per_second_with_1_mol_per_L_of_etchant_with_its_parts_together": {"ωB97M-V": -0.9, "PBE0-D3(BJ)": 0.8, "r²SCAN-D4": 2.5, "LC-ωPBE-D3(BJ)": -3.2, "ωB97M-V in C-PCM": -1.2}}], "net_reaction": {"about": "That bond's reaction with the neutral reagent, between separate molecules in the continuum with no explicit water, each at 1 mol/L but for water, which is pure. The path's own products may differ from these, as by taking up water. Against eight measured equilibria, ωB97M-V's net reactions are 28 kJ/mol (109%) too favourable for the four in which HF replaces a borate's OH, and 6 (47%) off on average for the rest.", "smiles": "CC(=O)OO + O[Si](O)([GeH3])[GeH3] >> CC(=O)O + O[Si](O)([GeH3])[O][GeH3]", "free_energy_at_25_C_kJ_per_mol": {"ωB97M-V": -473.5, "PBE0-D3(BJ)": -450.2, "r²SCAN-D4": -455.8, "LC-ωPBE-D3(BJ)": -467.8, "CCSD(T)": -477.5, "ωB97M-V in C-PCM": -468.7}, "energy_without_thermal_terms_by_ωB97M-V_kJ_per_mol": -479.8}, "other_saddles_or_held_points": {"about": "These are the structures' own B3LYP-D4 energies, with no thermal terms, above the reactants' complex. None is on the paths above.", "list": [{"between": ["the products' complex", "an adduct"], "is_a_saddle": true, "energy_kJ_per_mol": 60.5, "changing_bonds_ang": ["O–H 1.34", "Si–Ge 2.50", "Ge–O 2.56", "O–O 1.63", "F–H 1.05"]}, {"between": ["the reactants' complex", "the products' complex"], "is_a_saddle": true, "energy_kJ_per_mol": 70.6, "changing_bonds_ang": ["Si–Ge 2.46", "Si–O 1.88", "Ge–O 2.73", "O–O 1.57"]}]}, "starts_in_the_search": 6891, "series": ["Si–GeH₃, with OH or GeH₃ on the centre, in which what changes is the number of GeH₃ groups on the centre", "Si(GeH₃)–GeH₃, with H or OH on the centre, in which what changes is the number of OH groups on the centre", "Si(GeH₃)–GeH₃, with OH or F on the centre, in which what changes is the number of F groups on the centre", "M(OH)₂ with two M′H₃ groups, one of which leaves, in which what changes is the elements M and M′", "Si(GeH₃)(OH)₂–GeH₃ with each etchant"], "structures_ang": {"the separate cluster": ["O -1.335 -1.035 1.150", "Si -0.541 0.064 0.185", "O -1.574 1.255 -0.349", "Ge 1.015 1.164 1.622", "Ge 0.428 -1.064 -1.697", "H -1.884 -1.717 0.731", "H -2.167 1.060 -1.092", "H 0.290 1.842 2.804", "H 2.030 0.153 2.190", "H 1.793 2.245 0.845", "H 1.190 -0.071 -2.600", "H 1.421 -2.152 -1.238", "H -0.665 -1.744 -2.552"], "the reactants' complex": ["O -0.829 0.086 -1.152", "Si -1.591 1.113 -0.087", "O -0.574 1.511 1.170", "Ge -3.462 0.011 0.917", "Ge -2.077 3.079 -1.360", "O 1.584 0.463 -2.147", "O 2.058 -0.853 -1.854", "C 2.572 -0.975 -0.614", "C 3.007 -2.381 -0.349", "O 2.638 -0.052 0.177", "F -0.018 -2.587 2.028", "O -0.809 -2.485 -0.575", "O 1.701 2.591 0.292", "O 0.905 -0.407 2.407", "H -0.822 -0.897 -0.939", "H 0.246 2.018 0.900", "H -2.990 -1.115 1.861", "H -4.368 -0.612 -0.165", "H -4.307 1.006 1.737", "H -0.777 3.660 -1.961", "H -2.723 4.167 -0.478", "H -3.043 2.768 -2.523", "H 0.632 0.402 -1.818", "H 4.028 -2.363 0.058", "H 2.960 -3.004 -1.250", "H 2.337 -2.794 0.421", "H 0.379 -1.644 2.198", "H -1.708 -2.844 -0.626", "H -0.550 -2.582 0.368", "H 1.551 3.055 -0.546", "H 2.085 1.723 0.041", "H 0.275 0.268 2.044", "H 1.687 -0.327 1.824"], "saddle 1": ["O -1.278 -0.113 1.680", "Si 0.308 0.419 2.015", "O 0.013 1.187 3.517", "Ge 1.910 -1.221 2.729", "Ge 0.976 2.407 0.852", "O 0.726 -0.624 0.095", "O 0.087 0.079 -0.987", "C 0.813 0.180 -2.114", "C 2.148 -0.478 -2.180", "O 0.284 0.823 -3.011", "F -0.177 -2.781 -0.205", "O -2.416 -2.240 -1.515", "O -2.821 0.021 -0.407", "O -2.145 1.889 -2.047", "H -1.888 0.108 2.403", "H -0.141 0.616 4.285", "H 3.312 -0.569 2.769", "H 1.587 -1.670 4.176", "H 2.026 -2.492 1.864", "H -0.217 3.059 0.114", "H 2.087 2.171 -0.192", "H 1.507 3.457 1.855", "H -1.896 2.680 -1.542", "H 2.797 -0.074 -1.390", "H 2.588 -0.299 -3.167", "H 2.041 -1.557 -1.996", "H 0.257 -1.777 -0.034", "H -1.567 -2.520 -1.088", "H -2.218 -2.165 -2.462", "H -2.683 -0.877 -0.902", "H -2.175 0.007 0.379", "H -2.543 0.778 -1.043", "H -1.302 1.577 -2.452"], "intermediate 1": ["O -0.530 0.937 1.734", "Si 0.428 1.194 0.188", "O -0.778 0.275 -0.584", "Ge 0.163 3.588 0.326", "Ge 2.337 0.033 1.083", "O 1.266 1.581 -1.412", "O 1.992 0.469 -2.032", "C 1.297 -0.192 -2.967", "C 2.161 -1.186 -3.683", "O 0.114 0.005 -3.194", "F -2.832 1.389 2.007", "O -0.153 -2.900 1.970", "O -1.841 -1.852 0.305", "O -3.874 -1.026 1.618", "H -0.069 1.202 2.546", "H -0.676 0.243 -1.559", "H -1.342 3.942 0.410", "H 0.800 4.093 1.645", "H 0.768 4.436 -0.816", "H 2.413 0.169 2.624", "H 2.263 -1.490 0.797", "H 3.692 0.518 0.521", "H -0.096 -3.867 1.907", "H 2.348 -0.800 -4.698", "H 1.612 -2.134 -3.772", "H 3.120 -1.341 -3.173", "H -1.774 1.199 1.871", "H 0.739 -2.580 1.751", "H -4.672 -0.978 1.068", "H -1.399 -0.991 -0.054", "H -1.188 -2.283 0.956", "H -3.608 -0.089 1.787", "H -2.680 -1.562 0.829"], "saddle 2": ["O 0.883 0.134 0.917", "Si -0.408 -0.956 1.062", "O -0.870 -1.675 -0.397", "Ge 1.073 -2.848 1.611", "Ge -1.593 -1.103 3.214", "O -1.696 0.363 0.888", "O -2.005 0.977 -0.525", "C -1.165 1.909 -0.949", "C -1.527 2.400 -2.322", "O -0.190 2.302 -0.315", "F -2.153 2.367 2.349", "O 2.131 2.227 -1.948", "O 2.550 -0.139 -1.023", "O 1.132 -1.845 -2.292", "H 0.583 1.044 0.693", "H -1.584 -1.229 -0.883", "H 0.356 -4.227 1.626", "H 2.249 -3.018 0.606", "H 1.752 -2.739 3.004", "H -0.566 -0.751 4.316", "H -2.889 -0.315 3.503", "H -1.926 -2.607 3.372", "H -1.956 1.580 1.806", "H -2.550 2.126 -2.604", "H -1.392 3.491 -2.353", "H -0.819 1.943 -3.033", "H 1.359 2.476 -1.397", "H 2.454 0.786 -1.456", "H 2.828 2.863 -1.723", "H 2.059 -0.828 -1.613", "H 1.971 -0.080 -0.182", "H 0.386 -1.898 -1.644", "H 1.525 -2.732 -2.306"], "the products' complex": ["O 1.863 -0.953 -0.442", "Si 1.076 0.135 -1.361", "O -0.529 0.068 -1.102", "Ge 1.657 -0.190 -3.643", "Ge -1.984 1.102 -1.544", "O -1.381 -2.404 -0.052", "O -1.301 1.213 1.999", "C -0.301 2.069 2.103", "C -0.695 3.486 1.808", "O 0.845 1.736 2.401", "F 1.553 1.624 -0.899", "O 1.740 -0.844 2.155", "O 1.056 -3.634 -0.638", "O -0.937 -1.386 2.386", "H -1.056 0.252 2.180", "H -1.162 -1.551 -0.486", "H 0.876 0.794 -4.535", "H 3.165 0.026 -3.869", "H 1.296 -1.627 -4.066", "H -1.594 2.554 -1.247", "H -3.093 0.560 -0.642", "H -2.236 0.845 -3.036", "H -0.601 -2.968 -0.259", "H 0.127 4.172 2.043", "H -1.598 3.755 2.376", "H -0.944 3.562 0.737", "H 1.138 -3.957 -1.548", "H 1.521 0.106 2.308", "H 0.876 -1.274 2.344", "H 1.458 -2.737 -0.651", "H 1.828 -0.908 0.573", "H -1.169 -1.846 1.530", "H -1.491 -1.781 3.076"]}, "run_times": ["search by a learned potential (OrbMol-v2) plus a model of solvation (33 atoms): 1,170 s on 32 vCPUs (AMD EPYC).", "convergence of saddles, with the descents to their ends, by B3LYP-D4 in C-PCM water, in PySCF, 3 runs (33 atoms): 859 to 2,512 s each on 16 vCPUs (AMD EPYC).", "relaxation of the lowest candidates by B3LYP-D4 in C-PCM water, in PySCF, 3 runs (33 atoms): 648 to 843 s each on 16 vCPUs (AMD EPYC, Intel Xeon).", "vibrations by B3LYP-D4 in C-PCM water, in PySCF, 5 runs (33 atoms): 1,247 to 1,558 s each on 32 vCPUs (AMD EPYC, Intel Xeon).", "def2-TZVPD single points in PySCF, in four functionals in SMD water, and in ωB97M-V also in C-PCM and a vacuum, 6 runs (33 atoms): 1,106 to 1,491 s each on 8 vCPUs (AMD EPYC, Intel Xeon).", "search by a learned potential (OrbMol-v2) plus a model of solvation, 3 runs (13 to 20 atoms): 92 to 1,059 s each on 16 vCPUs (AMD EPYC, Intel Xeon).", "relaxation of the lowest candidates by B3LYP-D4 in C-PCM water, in PySCF, 5 runs (8 to 20 atoms): 30 to 468 s each on 4 vCPUs (AMD EPYC).", "vibrations by B3LYP-D4 in C-PCM water, in PySCF, 3 runs (13 to 20 atoms): 135 to 293 s each on 16 vCPUs (AMD EPYC, Intel Xeon).", "search by a learned potential (OrbMol-v2) plus a model of solvation, 2 runs (8 to 9 atoms): 22 to 279 s each on 4 vCPUs (AMD EPYC).", "vibrations by B3LYP-D4 in C-PCM water, in PySCF, 2 runs (8 to 9 atoms): 50 to 58 s each on 4 vCPUs (AMD EPYC).", "def2-TZVPD single points in PySCF, in four functionals in SMD water, and in ωB97M-V also in C-PCM and a vacuum, 5 runs (8 to 20 atoms): 44 to 372 s each on 4 vCPUs (AMD EPYC, Intel Xeon)."]}